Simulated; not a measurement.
{"title": "On bare α-Al₂O₃(0001), one Al atom takes 2 dmae", "sort": "removal by an acid", "process": "A model of a step in thermal atomic layer etching. Materials and reagents are varied systematically, so this pair needn't be a known or workable etch.", "surface": "bare α-Al₂O₃(0001). The reacting atom is one of the top Al atoms, chosen for its low coordination. It starts with 3 O as neighbours.", "notation": "Each energy is that of its equation's right side less the left, so it's negative where energy is released. What isn't in square brackets is a gas. dmae is 2-dimethylaminoethoxide.", "series": [{"series": "On oxides, a metal atom takes 2 dmae", "what_changes": "the surface", "here": "bare α-Al₂O₃(0001)"}, {"series": "On bare α-Al₂O₃(0001), one Al atom takes 2 of an anionic ligand", "what_changes": "the ligand", "here": "dmae"}, {"series": "On bare α-Al₂O₃(0001), one Al atom takes one dmae after another", "what_changes": "their number", "here": 2}], "method": {"slab": "The slab was cut from the bulk crystal, with 4 Al–O₃–Al layers, of which the lowest is held. Its back is bare and relaxed. For this record DFT relaxed all but the 35 held atoms of the slab's 140 (Al₅₆O₈₄), in a periodic cell of 12.58 by 12.58 Å at 120° (1.37 nm²) that is 27.5 Å high.", "dft": "Plane-wave PAW DFT in our DFT code, with a cutoff of 570 eV (around which the plane waves fade out), the Γ point alone, Gaussian smearing of 0.02 eV and a dipole correction. Each gas is one molecule in a box, at the same cutoff. Structures were converged on r²SCAN+rVV10's own forces, to 0.03 eV/Å unless a doubt says otherwise, by our optimiser, in which a learned potential only chooses the next point. Each energy is then a single point with a search for lower electronic states, magnetic ones included. The values in HSE06-D3(BJ), rev-vdW-DF2, RPBE and ωB97M-V are such single points on r²SCAN+rVV10's structures, and not those methods' own minima or saddles. RPBE has no dispersion term, so can put a state that dispersion binds, as it does a large adsorbed molecule, far too high.", "search": "Each changed surface was searched with the potential PET-MAD-S 1.6, learned from r²SCAN without spin, with D3(BJ) added, in 528 to 672 relaxations from random starts, short hot dynamics, ligands placed anew, hops of anions and hops of protons. Only forms in which every ligand is whole and bonded to the reacting atom, and no other metal atom has moved by over 1.6 Å, were counted. Those counts include a deeper search, from new starts and with more moves of anions, for the surface with 1 dmae on its Al atom and 1 H on its O atoms and the surface with 2 dmae on its Al atom and 2 H on its O atoms. Molecules' shapes and spins were searched with the learned potential OrbMol-v2. DFT relaxed the lowest one or few of each, and its own lowest is given. A lower form may exist."}, "known_errors": ["This sort missed our check against whether acetylacetone etches oxide powders continuously, a little or not at all, which tests only an order. Over 9 cases, the energy of an atom's whole removal from one flat face in r²SCAN+rVV10 put 7 of 20 like pairs (35%) in the measured order, where the mark was 75% and chance gives 50%. So these energies alone don't tell which oxides an acid etches. No other acid was tested. Split afterwards, 4 of 6 pairs of one valence were right, but only 3 of the other 14. The likely reason is that these energies lack the entropy of the gas that is used up, and so favour a metal that takes more ligands.", "A search with twice the effort and another seed led DFT to a form of one of the changed surfaces over 0.1 eV lower in 11 of 46 repeated cases (by up to 1.33 eV). Those repeats were made without any deeper search. On halides, slabs with 1.5 to 2.1 times the atoms changed 12 cases' energies by 0.076 eV on average (2.1% of their mean size), and by at most 0.22. VASP, on the same structures and where it found the same total moments, changed 26 cases' energies by 0.035 eV on average (1.3% of their mean size), and by at most 0.18. A finer k-mesh changed 24 cases' energies by 0.007 eV on average (0.2% of their mean size), and by at most 0.08.", "With two or more ligands on the atom, one search alone can miss a far lower form. ", "Molecules and crystals passed our check of the changes between like cases, against measured or tabulated enthalpies, which include the vibrations that these energies lack. r²SCAN+rVV10's mean errors, with their shares of the enthalpies' mean size, were 0.17 eV (5%) for 19 sublimations of halides, 0.10 eV (9%) for 13 gaseous dimers and adducts, 0.31 eV (33%) for 9 gas reactions that each exchange two to four F for Cl (half of it from InF₃ alone) and 0.33 eV (35%) for 4 reactions that form gaseous acetylacetonates. In the first two groups its values mostly lie above the enthalpies. On r²SCAN+rVV10's structures the four shares were 4, 8, 50 and 52% in HSE06-D3(BJ); 11, 10, 39 and 46% in rev-vdW-DF2; 43, 42, 41 and 53% in RPBE; 4, 5, 35 and 24% in ωB97M-V.", "Energies are electronic ones, extrapolated to no smearing, with no zero-point, thermal or entropy terms and no spin–orbit coupling. They hold for this slab and coverage, and the slab's size wasn't varied for this case.", "These are differences between minima. No barrier was calculated, nor any decomposition of the ligands, and each gas is the one written molecule, though some would condense or form larger ones."], "doubts": ["Some of these results are doubtful; see the notes after them."], "values": [{"quantity": "energy to take up the last ligand from its acid", "definition": "[the surface with 1 dmae on its Al atom and 1 H on its O atoms] + Hdmae → [the surface with 2 dmae on its Al atom and 2 H on its O atoms]", "eV": {"r²SCAN+rVV10": -3.51, "HSE06-D3(BJ)": -3.41, "rev-vdW-DF2": -3.16, "RPBE": -1.53, "ωB97M-V": -3.55}, "agreement": "The 4 methods with dispersion agree on the sign, and span 0.39 eV, or 11% of r²SCAN+rVV10's value. RPBE, without dispersion, has the same sign as r²SCAN+rVV10."}], "notes": ["With 2 dmae, the Al atom has moved 3.0 Å from its site."], "states": {"about": "All of these are r²SCAN+rVV10's, unless a key names another method. An atom's number is its place in the cell, and a bonded neighbour is any atom within about 1.3 times the sum of the covalent radii. A slab's gap and edges are those of the whole thin slab at its k-points, surface states and underside included, so they aren't the material's own. The dipole is the whole cell's, and is positive where its positive end is on top. Numbers differ from state to state. Positions are those of the reacting atom, its ligands and their bonded neighbours, or of the atoms around a vacancy, with the vacuum along +z.", "each": [{"state": "the starting surface", "formula": "Al₅₆O₈₄", "bonded_neighbours_Å": {"Al139": "O130 1.69, O126 1.69, O118 1.69"}, "bonds_that_tie_it_to_the_surface_Å": {"Al139": [1.69, 1.69, 1.69]}, "bader_charges_e": {"Al139": 2.55}, "gap_eV": {"r²SCAN+rVV10": 5.37, "HSE06-D3(BJ)": 6.18}, "band_edges_from_the_vacuum_eV": {"r²SCAN+rVV10": {"highest_filled": -6.65, "lowest_empty": -1.28}, "HSE06-D3(BJ)": {"highest_filled": -7.37, "lowest_empty": -1.19}}, "dipole_e_Å": 0.01, "positions_Å": "O118 10.56 3.56 12.62; O126 8.71 5.81 12.62; O130 7.69 3.08 12.62; Al139 8.98 4.15 12.76"}, {"state": "the surface with 1 dmae on its Al atom and 1 H on its O atoms", "formula": "Al₅₆C₄H₁₁NO₈₅", "other_starts_relaxed_by_dft_lie_higher_by_eV": [0.03, 0.03, 0.07], "bonded_neighbours_Å": {"Al139": "O118 1.72, O130 1.73, O141 1.74, O126 1.88", "H157": "O126 0.97"}, "bonds_that_tie_it_to_the_surface_Å": {"Al139": [1.72, 1.73, 1.88]}, "ligands'_bonds_to_metal_atoms_Å": ["dmae: O141–Al139 1.74, N144–Al134 1.99"], "rise_from_its_starting_place_Å": 0.57, "bader_charges_e": {"Al139": 2.58, "O141": -1.38, "N144": -1.2, "sum over the ligands": -0.85}, "gap_eV": {"r²SCAN+rVV10": 4.91, "HSE06-D3(BJ)": 5.8}, "dipole_e_Å": 0.13}, {"state": "the surface with 2 dmae on its Al atom and 2 H on its O atoms", "formula": "Al₅₆C₈H₂₂N₂O₈₆", "other_starts_relaxed_by_dft_lie_higher_by_eV": [0.75, 0.8, 0.92, 0.98], "bonded_neighbours_Å": {"Al139": "O118 1.81, O125 1.86, O132 1.89, O159 1.94, O143 2.08, N162 2.06", "H141": "O130 0.96", "H142": "O126 0.97"}, "bonds_that_tie_it_to_the_surface_Å": {"Al139": [1.81, 1.86, 1.89]}, "ligands'_bonds_to_metal_atoms_Å": ["dmae: O143–Al138 1.88, O143–Al139 2.08, N146–Al140 2.01", "dmae: O159–Al134 1.84, O159–Al139 1.94, N162–Al139 2.06"], "rise_from_its_starting_place_Å": 1.06, "bader_charges_e": {"Al139": 2.58, "O143": -1.4, "N146": -1.18, "O159": -1.44, "N162": -1.18, "sum over the ligands": -1.71}, "gap_eV": {"r²SCAN+rVV10": 4.93, "HSE06-D3(BJ)": 5.44}, "band_edges_from_the_vacuum_eV": {"r²SCAN+rVV10": {"highest_filled": -5.11, "lowest_empty": -0.19}, "HSE06-D3(BJ)": {"highest_filled": -5.87, "lowest_empty": -0.43}}, "dipole_e_Å": 1.02, "positions_Å": "O118 10.62 3.39 12.65; O125 9.64 1.12 12.75; O126 8.71 5.76 12.61; O130 7.69 3.11 12.62; O132 12.16 1.49 12.57; Al134 13.44 2.62 13.11; Al138 10.00 -0.56 13.19; Al139 10.85 2.03 13.82; Al140 14.30 -2.08 13.08; H141 7.14 2.99 13.40; H142 8.86 4.80 12.63; O143 10.82 0.15 14.72; C144 12.14 -0.26 15.14; C145 12.38 -1.76 15.28; N146 13.83 -2.11 15.04; C147 14.76 -1.25 15.80; C148 14.04 -3.53 15.44; H149 12.34 0.24 16.09; H150 12.87 0.11 14.42; H151 11.81 -2.33 14.55; H152 12.13 -2.11 16.29; H153 14.71 -0.23 15.43; H154 15.78 -1.61 15.64; H155 14.52 -1.28 16.87; H156 13.89 -3.63 16.52; H157 13.33 -4.16 14.90; H158 15.05 -3.83 15.17; O159 12.50 2.56 14.70; C160 12.32 3.43 15.79; C161 11.05 2.97 16.48; N162 9.96 2.86 15.49; C163 9.43 4.23 15.20; C164 8.85 2.04 16.02; H165 13.17 3.37 16.48; H166 12.25 4.47 15.44; H167 11.22 1.97 16.89; H168 10.76 3.64 17.30; H169 10.19 4.84 14.71; H170 8.59 4.15 14.53; H171 9.12 4.69 16.15; H172 9.23 1.06 16.29; H173 8.41 2.53 16.90; H174 8.09 1.92 15.25"}, {"state": "Hdmae", "formula": "C₄H₁₁NO", "bonded_neighbours_Å": {"H1": "O2 0.97"}, "bader_charges_e": {"H1": 0.57, "O2": -1.14, "N5": -1.05}}]}, "notes_on_the_results": {"doubts": ["In the surface with 2 dmae on its Al atom and 2 H on its O atoms the ligands come within 2.6 Å of their periodic images, so its energy is that of a crowded layer."]}, "run_times": ["r²SCAN+rVV10 relaxation in our DFT code, with the learned potential PET-MAD choosing the steps, 10 runs (140 to 174 atoms): 36 to 409 s each on 16 vCPUs (AMD EPYC, Intel Xeon).", "r²SCAN+rVV10 single point in our DFT code, with a search for lower electronic states, 10 runs (140 to 174 atoms): 47 to 221 s each on 16 vCPUs (AMD EPYC, Intel Xeon).", "search for low forms with the learned potential PET-MAD and D3(BJ), 6 runs (142 to 174 atoms): 1,704 to 6,030 s each on 16 vCPUs (AMD EPYC, Intel Xeon).", "search for low forms with the learned potential PET-MAD and D3(BJ) (140 atoms): 2,277 s on 32 vCPUs (Intel Xeon).", "rev-vdW-DF2 single point in our DFT code, with a search for lower electronic states, 3 runs (140 to 174 atoms): 32 to 101 s each on 16 vCPUs (AMD EPYC, Intel Xeon 6975P-C).", "RPBE single point in our DFT code, with a search for lower electronic states, 3 runs (140 to 174 atoms): 20 to 119 s each on 16 vCPUs (AMD EPYC, Intel Xeon).", "HSE06-D3(BJ) single point in our DFT code, with a search for lower electronic states (140 atoms): 16 s on one H200.", "ωB97M-V single point in our DFT code, with a search for lower electronic states (140 atoms): 20 s on one H200.", "HSE06-D3(BJ) single point in our DFT code, with a search for lower electronic states (157 atoms): 626 s on 16 vCPUs (Intel Xeon).", "ωB97M-V single point in our DFT code, with a search for lower electronic states (157 atoms): 2,148 s on 16 vCPUs (Intel Xeon).", "HSE06-D3(BJ) single point in our DFT code, with a search for lower electronic states (174 atoms): 17 s on one H100.", "ωB97M-V single point in our DFT code, with a search for lower electronic states (174 atoms): 28 s on one H100.", "search for a molecule's low forms with the learned potential OrbMol-v2 (17 atoms): 43 s on 8 vCPUs (AMD EPYC).", "r²SCAN+rVV10 relaxation of a molecule in our DFT code, with the learned potential OrbMol-v2 choosing the steps (17 atoms): 22 s on 16 vCPUs (AMD EPYC).", "r²SCAN+rVV10 single point of a molecule in our DFT code, with a search for lower electronic states (17 atoms): 51 s on 8 vCPUs (AMD EPYC).", "rev-vdW-DF2 single point of a molecule in our DFT code, with a search for lower electronic states (17 atoms): 31 s on 8 vCPUs (AMD EPYC).", "RPBE single point of a molecule in our DFT code, with a search for lower electronic states (17 atoms): 18 s on 8 vCPUs (AMD EPYC).", "HSE06-D3(BJ) single point of a molecule in our DFT code, with a search for lower electronic states (17 atoms): 17 s on one H200.", "ωB97M-V single point of a molecule in our DFT code, with a search for lower electronic states (17 atoms): 19 s on one H200."]}